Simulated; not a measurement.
{"series": "on α-cristobalite SiO₂(101) with 4.9 single silanols per nm²: first VL₄ binds at O–H and loses L as HL; and in this step the grafted group's L gives a hydrogen to the central atom and leaves", "what_changes": "the ligand L", "about": "These values are gathered from the members' own records, and the series may have further members that aren't given here. A pair of members is compared in the methods that have both. The methods disagree on it if two put it in opposite orders, each by more than any stated margin, and it's otherwise too close to tell if one is within that margin. Signs are counted likewise. A percentage is null where the mean size is within the margin. Agreement between methods doesn't show that they're right.", "quantities": [{"quantity": "the barrier from the lowest earlier minimum on the surface to the saddle, in eV", "methods_and_checks": ["Plane-wave PAW DFT on slabs in the DFT code, with no zero-point terms. A learned potential proposed the structures, r²SCAN+rVV10 converged them, and any other method is a single point on those. This sort of step hasn't been checked against measurements. Where 17 of our saddles' energies from the gas were set against experiments, mostly for small molecules on silicon and metals, r²SCAN+rVV10 was off by 0.38 eV on average (70% of their mean size), and too low in 16. On the same structures the error was 0.30 eV (55%) in rev-vdW-DF2, 0.28 eV (51%) in RPBE. RPBE has no dispersion term, so can put a state that dispersion binds, as it does a large adsorbed molecule, far too high. The methods' agreement is therefore also counted without it. A value “on a cluster” is a hybrid's on the slab, corrected to the named method on a cluster that is cut from it, and so isn't independent of that hybrid's."], "members": [{"member": "NEtMe", "r²SCAN+rVV10": 1.81, "CCSD(T) on a cluster": 1.94, "HSE06-D3(BJ)": 1.96, "rev-vdW-DF2": 1.7, "RPBE": 1.92, "ωB97M-V": 1.93}, {"member": "NMe₂", "note": "Its own record lists a doubt. ", "r²SCAN+rVV10": 2.22, "CCSD(T) on a cluster": 2.13, "HSE06-D3(BJ)": 2.36, "rev-vdW-DF2": 2.15, "RPBE": 2.44, "ωB97M-V": 2.14}], "agreement": {"margin": 0.03, "all methods but CCSD(T) on a cluster and RPBE": {"on_each_member's_sign": {"agree": 2, "disagree": 0}, "on_each_pair's_order": {"agree": 1, "disagree": 0}}, "all methods": {"on_each_member's_sign": {"agree": 2, "disagree": 0}, "on_each_pair's_order": {"agree": 1, "disagree": 0}}, "HSE06-D3(BJ) against r²SCAN+rVV10": {"on_each_member's_sign": {"agree": 2, "disagree": 0}, "on_each_pair's_order": {"agree": 1, "disagree": 0}, "mean_difference": 0.145, "mean_absolute_difference_as_percent_of_the_mean_size": 7.2, "mean_absolute_difference_in_changes_between_members_as_percent_of_their_mean_size": 2.4}, "rev-vdW-DF2 against r²SCAN+rVV10": {"on_each_member's_sign": {"agree": 2, "disagree": 0}, "on_each_pair's_order": {"agree": 1, "disagree": 0}, "mean_difference": -0.09, "mean_absolute_difference_as_percent_of_the_mean_size": 4.5, "mean_absolute_difference_in_changes_between_members_as_percent_of_their_mean_size": 9.8}, "ωB97M-V against r²SCAN+rVV10": {"on_each_member's_sign": {"agree": 2, "disagree": 0}, "on_each_pair's_order": {"agree": 1, "disagree": 0}, "mean_difference": 0.02, "mean_absolute_difference_as_percent_of_the_mean_size": 5.0, "mean_absolute_difference_in_changes_between_members_as_percent_of_their_mean_size": 48.8}, "CCSD(T) on a cluster against r²SCAN+rVV10": {"on_each_member's_sign": {"agree": 2, "disagree": 0}, "on_each_pair's_order": {"agree": 1, "disagree": 0}, "mean_difference": 0.02, "mean_absolute_difference_as_percent_of_the_mean_size": 5.5, "mean_absolute_difference_in_changes_between_members_as_percent_of_their_mean_size": 53.7}, "RPBE against r²SCAN+rVV10": {"on_each_member's_sign": {"agree": 2, "disagree": 0}, "on_each_pair's_order": {"agree": 1, "disagree": 0}, "mean_difference": 0.165, "mean_absolute_difference_as_percent_of_the_mean_size": 8.2, "mean_absolute_difference_in_changes_between_members_as_percent_of_their_mean_size": 26.8}}}, {"quantity": "the largest rise on the whole way from the reactants to the products, any desorption included, in eV", "methods_and_checks": ["Plane-wave PAW DFT on slabs in the DFT code, with no zero-point terms. A learned potential proposed the structures, r²SCAN+rVV10 converged them, and any other method is a single point on those. This sort of step hasn't been checked against measurements. Where 17 of our saddles' energies from the gas were set against experiments, mostly for small molecules on silicon and metals, r²SCAN+rVV10 was off by 0.38 eV on average (70% of their mean size), and too low in 16. On the same structures the error was 0.30 eV (55%) in rev-vdW-DF2, 0.28 eV (51%) in RPBE. RPBE has no dispersion term, so can put a state that dispersion binds, as it does a large adsorbed molecule, far too high. The methods' agreement is therefore also counted without it. A value “on a cluster” is a hybrid's on the slab, corrected to the named method on a cluster that is cut from it, and so isn't independent of that hybrid's."], "members": [{"member": "NEtMe", "r²SCAN+rVV10": 2.3, "CCSD(T) on a cluster": 2.31, "HSE06-D3(BJ)": 2.24, "rev-vdW-DF2": 2.12, "RPBE": 1.92, "ωB97M-V": 2.14}, {"member": "NMe₂", "note": "Its own record lists a doubt. ", "r²SCAN+rVV10": 2.47, "CCSD(T) on a cluster": 2.39, "HSE06-D3(BJ)": 2.42, "rev-vdW-DF2": 2.29, "RPBE": 2.44, "ωB97M-V": 2.25}], "agreement": {"margin": 0.03, "all methods but CCSD(T) on a cluster and RPBE": {"on_each_member's_sign": {"agree": 2, "disagree": 0}, "on_each_pair's_order": {"agree": 1, "disagree": 0}}, "all methods": {"on_each_member's_sign": {"agree": 2, "disagree": 0}, "on_each_pair's_order": {"agree": 1, "disagree": 0}}, "HSE06-D3(BJ) against r²SCAN+rVV10": {"on_each_member's_sign": {"agree": 2, "disagree": 0}, "on_each_pair's_order": {"agree": 1, "disagree": 0}, "mean_difference": -0.055, "mean_absolute_difference_as_percent_of_the_mean_size": 2.3, "mean_absolute_difference_in_changes_between_members_as_percent_of_their_mean_size": 5.9}, "rev-vdW-DF2 against r²SCAN+rVV10": {"on_each_member's_sign": {"agree": 2, "disagree": 0}, "on_each_pair's_order": {"agree": 1, "disagree": 0}, "mean_difference": -0.18, "mean_absolute_difference_as_percent_of_the_mean_size": 7.5, "mean_absolute_difference_in_changes_between_members_as_percent_of_their_mean_size": 0.0}, "ωB97M-V against r²SCAN+rVV10": {"on_each_member's_sign": {"agree": 2, "disagree": 0}, "on_each_pair's_order": {"agree": 1, "disagree": 0}, "mean_difference": -0.19, "mean_absolute_difference_as_percent_of_the_mean_size": 8.0, "mean_absolute_difference_in_changes_between_members_as_percent_of_their_mean_size": 35.3}, "CCSD(T) on a cluster against r²SCAN+rVV10": {"on_each_member's_sign": {"agree": 2, "disagree": 0}, "on_each_pair's_order": {"agree": 1, "disagree": 0}, "mean_difference": -0.035, "mean_absolute_difference_as_percent_of_the_mean_size": 1.9, "mean_absolute_difference_in_changes_between_members_as_percent_of_their_mean_size": 52.9}, "RPBE against r²SCAN+rVV10": {"on_each_member's_sign": {"agree": 2, "disagree": 0}, "on_each_pair's_order": {"agree": 1, "disagree": 0}, "mean_difference": -0.205, "mean_absolute_difference_as_percent_of_the_mean_size": 8.6, "mean_absolute_difference_in_changes_between_members_as_percent_of_their_mean_size": 205.9}}}, {"quantity": "the reaction energy, in eV", "methods_and_checks": ["Plane-wave PAW DFT on slabs in the DFT code, with no zero-point terms. A learned potential proposed the structures, r²SCAN+rVV10 converged them, and any other method is a single point on those. This sort of step hasn't been checked against measurements. Where 17 of our saddles' energies from the gas were set against experiments, mostly for small molecules on silicon and metals, r²SCAN+rVV10 was off by 0.38 eV on average (70% of their mean size), and too low in 16. On the same structures the error was 0.30 eV (55%) in rev-vdW-DF2, 0.28 eV (51%) in RPBE. RPBE has no dispersion term, so can put a state that dispersion binds, as it does a large adsorbed molecule, far too high. The methods' agreement is therefore also counted without it. A value “on a cluster” is a hybrid's on the slab, corrected to the named method on a cluster that is cut from it, and so isn't independent of that hybrid's."], "members": [{"member": "NEtMe", "r²SCAN+rVV10": 2.3, "CCSD(T) on a cluster": 2.31, "HSE06-D3(BJ)": 2.24, "rev-vdW-DF2": 2.12, "RPBE": 1.23, "ωB97M-V": 2.14}, {"member": "NMe₂", "note": "Its own record lists a doubt. ", "r²SCAN+rVV10": 2.36, "HSE06-D3(BJ)": 2.32, "rev-vdW-DF2": 2.18, "RPBE": 1.45, "ωB97M-V": 2.24}], "agreement": {"margin": 0.03, "all methods but CCSD(T) on a cluster and RPBE": {"on_each_member's_sign": {"agree": 2, "disagree": 0}, "on_each_pair's_order": {"agree": 1, "disagree": 0}}, "all methods": {"on_each_member's_sign": {"agree": 2, "disagree": 0}, "on_each_pair's_order": {"agree": 1, "disagree": 0}}, "HSE06-D3(BJ) against r²SCAN+rVV10": {"on_each_member's_sign": {"agree": 2, "disagree": 0}, "on_each_pair's_order": {"agree": 1, "disagree": 0}, "mean_difference": -0.05, "mean_absolute_difference_as_percent_of_the_mean_size": 2.1, "mean_absolute_difference_in_changes_between_members_as_percent_of_their_mean_size": 33.3}, "rev-vdW-DF2 against r²SCAN+rVV10": {"on_each_member's_sign": {"agree": 2, "disagree": 0}, "on_each_pair's_order": {"agree": 1, "disagree": 0}, "mean_difference": -0.18, "mean_absolute_difference_as_percent_of_the_mean_size": 7.7, "mean_absolute_difference_in_changes_between_members_as_percent_of_their_mean_size": 0.0}, "ωB97M-V against r²SCAN+rVV10": {"on_each_member's_sign": {"agree": 2, "disagree": 0}, "on_each_pair's_order": {"agree": 1, "disagree": 0}, "mean_difference": -0.14, "mean_absolute_difference_as_percent_of_the_mean_size": 6.0, "mean_absolute_difference_in_changes_between_members_as_percent_of_their_mean_size": 66.7}, "RPBE against r²SCAN+rVV10": {"on_each_member's_sign": {"agree": 2, "disagree": 0}, "on_each_pair's_order": {"agree": 1, "disagree": 0}, "mean_difference": -0.99, "mean_absolute_difference_as_percent_of_the_mean_size": 42.5, "mean_absolute_difference_in_changes_between_members_as_percent_of_their_mean_size": 266.7}}}]}